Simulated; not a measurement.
{"formula": "RaCoO3", "space_group": "P6_3/mmc", "property": "band gap", "method": {"name": "HSE06, without phonons or spin–orbit coupling, but for the values that name the coupling", "program": "dft", "known_error": "In our tests on 44 magnetic insulators of 3d metals, HSE06 missed the measured gap, mostly an edge of absorption, by 0.7 eV on average, and was usually too wide."}, "notes": ["Whether the gap is direct is judged in the zone of the magnetic cell, which is twice as large as the crystal's primitive cell and folds its bands.", "Excitations within a partly filled d shell can absorb light far below this gap.", "That is with the moments along c, and is only an estimate, since a magnet's band edges may be other states in the two methods.", "The remaining notes are on the crystal's structure and ground state.", "One compound that might be among its lowest competing phases, Ra₈Co₇O₂₁ (structure by analogy, space group Fdd2, with 72 atoms in its primitive cell), went uncalculated, so the energy above the hull may be too low.", "Nearly all the compounds of Ra from which the hull is built are copies of like elements' compounds, so a missing competing phase is likelier than usual.", "r²SCAN+U can choose the wrong magnetic order, or give one to a crystal that really has none."], "caution": "The crystal's structure or ground state is in some doubt; see the notes after the results.", "structure": {"cell": {"a": 5.816, "c": 4.787}, "sites": [["Ra", "2c", "1/3", "2/3", 0.25], ["Co", "2a", 0, 0, 0], ["O", "6h", 0.856, 0.712, 0.25]], "relaxed_in": "r²SCAN+U (U = 2.3 eV on Co)", "starting_structure": "a guess, made by putting other elements into another crystal's structure, with its cell estimated from like compounds, by learned potentials and a fit to DFT's volumes"}, "values": {"band_gap_eV": 2.69, "gap_type": "indirect", "least_direct_gap_eV": 2.79, "band_gap_with_spin_orbit_eV": 2.66, "sizes_of_the_largest_moments_within_atomic_spheres_μB": {"Co": 1.0}}, "ground_state": {"method": "r²SCAN+U", "program": "dft", "energy_above_hull_meV_per_atom": 0, "band_gap_eV": 1.35, "band_gap_with_spin_orbit_eV": 1.31, "magnetic_order": "antiferromagnetic", "kind_of_order_is_decided_in_this_method": false}, "notes_on_the_results": {"notes": ["The gap with spin–orbit coupling is HSE06's, less the 0.03 eV that the coupling takes from the gap in r²SCAN+U on this structure.", "The remaining notes are on the crystal's structure and ground state.", "The magnetic order is undecided, since the lowest states are too close to rank with confidence.", "The gap depends on the order: in r²SCAN+U and on the same k-points, another state, with a net moment of 1.0 μB per formula unit, has a gap that is 0.07 eV narrower."]}, "run_times": {"this_property": ["HSE06 single point with band energies (20 atoms, 24 k-points, bands at 5 k-points, spin-polarised): 59 s on 32 vCPUs (Intel Xeon)."]}}